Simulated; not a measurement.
{"formula": "Rb2ZnMnCl6", "space_group": "Fm-3m", "property": "magnetic ground state among collinear orders", "method": {"name": "r²SCAN+U+rVV10 (U = 1.7 eV on Mn)", "program": "dft", "known_error": "On oxides and halides with a U in our tests, it told rightly whether a magnet has a net moment or is an antiferromagnet in 158 of 184, missed measured ordered moments by 0.3 μB on average, and gave an order to 10 of 11 that really have none. Its competing phases and elements may have used any of our builds. Put on one zero, their energies agreed within 0.13 meV per atom in nine of ten, but about one magnetic run in fifty ended in another state."}, "notes": ["The moments are spins alone, and a site's is that within a sphere whose radius is about 0.4 of its atom's shortest bond.", "In our tests on five chlorides and bromides, the gap in r²SCAN with a U was up to 1.5 eV too narrow."], "caution": "Some of these results are doubtful; see the notes after them.", "values": {"magnetic_order": "antiferromagnetic", "kind_of_order_is_decided_in_this_method": true, "net_moment_μB_per_formula_unit": 0.0, "site_moments_μB": {"Mn": [4.46, -4.46]}, "list_of_orders": [{"order": "the ground state's order (spins opposed in 2/3 of the Mn–Mn pairs at 7.02 Å)", "energy_meV_per_magnetic_atom": -9.3}, {"order": "spins opposed in half of the Mn–Mn pairs at 7.02 Å", "energy_meV_per_magnetic_atom": -6.4}, {"order": "parallel spins", "energy_meV_per_magnetic_atom": 0}]}, "structure": {"cell": {"a": 9.932}, "sites": [["Rb", "8c", 0.25, 0.25, 0.25], ["Zn", "4a", 0, 0, 0], ["Mn", "4b", 0.5, 0.5, 0.5], ["Cl", "24e", 0.2466, 0, 0]], "relaxed_in": "r²SCAN+U+rVV10 (U = 1.7 eV on Mn)", "starting_structure": "a calculated one from the Alexandria database"}, "ground_state": {"method": "r²SCAN+U+rVV10", "program": "dft", "energy_above_hull_meV_per_atom": 15}, "notes_on_the_results": {"notes": ["By their coarse meshes of k-points, the list's energies can be several meV off.", "Spins are opposed in 2/3 of the Mn–Mn pairs at 7.02 Å and in none at 9.93 Å. The spins form alternating (100) layers, 5.0 Å apart. With its spins parallel, the net moment is 5.00 μB per formula unit, which counts the spin outside the spheres too.", "This is the lowest state found from three collinear starts. The list's distances and energies, per Mn, are from rougher runs with fewer k-points, on the structure relaxed from parallel spins. With the full k-points, and relaxed only where that promised a gain, this state lies 9.3 meV per Mn below parallel spins. Relaxing this order promised next to no gain, so its structure is the one to which the parallel start relaxed."]}}